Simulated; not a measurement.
{"formula": "C30H30N8O6", "space_group": "P-1", "property": "band gap", "method": {"name": "HSE06, without phonons or spin–orbit coupling, but for the values that name the coupling", "program": "dft", "known_error": ""}, "notes": ["Coordinates of k are in the reciprocal axes of the conventional cell."], "structure": {"cell": {"a": 5.892, "b": 7.071, "c": 16.706, "alpha": 91.16, "beta": 80.55, "gamma": 81.46}, "sites": [["C", "2i", -0.0154, 0.0292, 0.2518], ["C", "2i", 0.0098, 0.5751, 0.2621], ["C", "2i", 0.1001, 0.9645, 0.4656], ["C", "2i", 0.1039, 0.1468, 0.0992], ["C", "2i", 0.1783, 0.9102, 0.7973], ["C", "2i", 0.1644, 0.2221, 0.0165], ["C", "2i", 0.2022, 0.6142, 0.12], ["C", "2i", 0.2089, 0.555, 0.2022], ["C", "2i", 0.2189, 0.0223, 0.2207], ["C", "2i", 0.2223, 0.4577, 0.3595], ["C", "2i", 0.281, 0.0813, 0.1423], ["C", "2i", 0.2957, 0.8325, 0.4943], ["C", "2i", 0.4225, 0.4858, 0.225], ["C", "2i", 0.4286, 0.4351, 0.3044], ["C", "2i", 0.492, 0.2223, 0.5702], ["H", "2i", 0.0746, 0.0158, 0.6879], ["H", "2i", 0.0355, 0.8871, 0.4188], ["H", "2i", 0.1586, 0.3624, 0.7513], ["H", "2i", 0.1847, 0.742, 0.9869], ["H", "2i", 0.1693, 0.0859, 0.4362], ["H", "2i", 0.1997, 0.3996, 0.5951], ["H", "2i", 0.2206, 0.4225, 0.4225], ["H", "2i", 0.2387, 0.7001, 0.5169], ["H", "2i", 0.3617, 0.9081, 0.7748], ["H", "2i", 0.3692, 0.6209, 0.0813], ["H", "2i", 0.3533, 0.8983, 0.546], ["H", "2i", 0.3482, 0.9691, 0.2574], ["H", "2i", 0.4089, 0.6189, 0.6757], ["H", "2i", 0.4194, 0.5276, 0.8198], ["H", "2i", 0.4605, 0.0788, 0.1138], ["O", "2i", 0.3383, 0.3579, 0.5476], ["O", "2i", 0.364, 0.2373, 0.986], ["O", "2i", 0.4622, 0.149, 0.6359], ["N", "2i", 0.0068, 0.6627, 0.0953], ["N", "2i", 0.0172, 0.5284, 0.3385], ["N", "2i", 0.0262, 0.7267, 0.0193], ["N", "2i", 0.1224, 0.8505, 0.8719]], "relaxed_in": "r²SCAN+rVV10", "starting_structure": "a measured one from the Crystallography Open Database"}, "values": {"band_gap_eV": 3.53, "gap_type": "indirect", "valence_top_at": "zone-boundary point k = (0, 0.5, −0.5)", "conduction_bottom_at": "zone-boundary point k = (0.5, 0.5, 0.5)", "least_direct_gap_eV": 3.56, "least_direct_gap_at": "zone-boundary point k = (0.5, 0.5, 0.5)", "band_gap_with_spin_orbit_eV": 3.53}, "ground_state": {"method": "r²SCAN+rVV10", "program": "dft", "energy_above_hull_meV_per_atom": 223, "band_gap_eV": 2.76, "magnetic_order": "none"}, "notes_on_the_results": {"notes": ["Spin–orbit coupling doesn't change the gap in r²SCAN on this structure, and so is taken not to change HSE06's."]}, "run_times": {"this_property": ["HSE06 single point with band energies (74 atoms, 16 k-points, bands at 4 k-points): 28 s on 32 vCPUs (Intel Xeon).", "r²SCAN single point, 2 runs (74 atoms): 19 s (16 k-points) and 60 s (60 k-points) on 16 vCPUs (Intel Xeon).", "r²SCAN single point with band energies, 2 runs (74 atoms, 16 k-points): 18 s (bands at 45 k-points) and 19 s (bands at 73 k-points) on 16 vCPUs (AMD EPYC).", "r²SCAN+SOC single point with band energies (74 atoms, 16 k-points, with a search for the band edges over many further k-points): 46 s on 16 vCPUs (AMD EPYC).", "Together these used 58 vCPU-minutes.", "Of these, the runs added for a study of the band edges with spin–orbit coupling (methods run: r²SCAN, r²SCAN+SOC) used 43 vCPU-minutes.", "A calculation may also rest on runs that weren't added for it."]}}